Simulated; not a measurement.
{"step": "CH3NC(CH3)NCH* → CH3NC(CH3)NC* + H*", "face": "NiAl(110)", "about": "Part of a network of reactions for the thermal atomic layer deposition of NiAl on itself. The slab was cut from the crystal at rev-vdW-DF2's lattice (a = 2.881 Å), and is 6.2 Å thick, with its lowest 50% of atoms held and Al and Ni outermost. In rev-vdW-DF2 it had the lowest surface energy of 8 endings of 5 low-index faces that aren't polar, each in its smallest cell, at chemical potentials midway between those of the film's equilibria with its two neighbouring solids. In rev-vdW-DF2's tests of this slab with Cl, CO and an adatom, a finer k-mesh than the energies' moved an energy of adsorption by up to 0.02 eV (1.2%), a wider cell (where the site was the same) by 0.01 eV (1.1%), and more held layers by 0.04 eV (2.9%), where the percentages are of those energies' mean size.", "method": "Plane-wave PAW DFT in our DFT code. rev-vdW-DF2 made the structures and vibrations, from starts that learned potentials proposed, and r²SCAN+rVV10, optB88-vdW and RPBE are single points on those structures. optB88-vdW is close kin to rev-vdW-DF2, so their agreement shows little, and RPBE has no dispersion, so it binds large fragments too weakly. A star marks what is adsorbed. Each fragment is alone in its cell on a clean face, where a film that grows is crowded and rough. Energies are electronic, with no zero-point energy unless they say so. The slab is Al32Ni32, with its lowest 32 atoms held, in a cell of 0.94 nm² by 25 Å, with a dipole correction. Its k-mesh is 2×2 shifted for structures and 3×3 for energies, which are extrapolated from a Gaussian smearing of 0.2 eV. Each energy had a search for lower electronic states. rev-vdW-DF2's also tested for a magnet, and the other methods have spin only where it found one. Wavenumbers are with the slab held still, so by the reduced mass the stretch of a bond to one of its atoms is too low, by up to about half where that atom is much the lighter. Reactants and products are each at their lowest found, and apart, from runs that aren't among those timed here. Atoms count as bonded within 1.22 times the sum of their covalent radii plus 0.1 Å, and hollows of different stacking aren't told apart.", "search": "The learned potential PET-MAD began 18 scans and 40 guesses with the bonds half made, and refined the lowest, which it also tried at 24 other places. Another learned potential climbed from 32 copies of the lowest tops. DFT tried 3 of the lowest paths, and a lower one may exist. Moves between sites and conformers are taken to be faster than the step. One calculator jumped between all these structures, which is the likely cause of any warning on its trajectory's energy.", "known_errors": ["Against 15 barriers of small molecules on Ru, Rh, Ir and NiAl, derived from measurements (three are those of functionals that match molecular beams, one of them RPBE), the mean absolute error was 0.41 eV (46% of the mean size) in rev-vdW-DF2, 0.50 (55%) in r²SCAN+rVV10, 0.35 (39%) in optB88-vdW and 0.16 (18%) in RPBE. On average rev-vdW-DF2 put the 7 from the gas 0.56 eV (77%) too low, the 5 splittings on the surface 0.29 eV (31%) too low and the 3 recombinations 0.28 eV (22%) too high. In rev-vdW-DF2, 29 differences between them of over 0.2 eV (0.87 on average) were 58% off, and 86% had the right sign. So rev-vdW-DF2 missed our pass mark (0.2 eV and 25%, with differences under 50% off and 85% right in sign). RPBE met it. Trends between faces are barely tested. No measured case had a halogen, a precursor or a large ligand, or was on Mo or a silicide.", "A random 162 steps were searched again on PET-MAD alone, about three times as hard and from another seed. In rev-vdW-DF2 its top was over 0.1 eV lower (about 14% of a typical barrier) in 24, and that much higher in 11. Only 10 of the lower ones were converged saddles that lead to the products, and those were at most 0.5 eV lower.", "As a test of the program alone, VASP made r²SCAN+rVV10 single points on the same structures for 1099 steps of smaller fragments without spin. Its barriers differed from our DFT code's by a mean 0.004 eV (0.6% of their mean size), and by at most 0.03."], "outcome": "The top is a saddle that was converged on DFT's forces, with a negative curvature along its mode. DFT relaxations from its two sides gave the structures before and after it. Those could stop at 0.05 eV/Å, so either may be a shelf and no true minimum.", "top_above_the_reactants_eV": {"rev-vdW-DF2": 0.91, "r²SCAN+rVV10": 0.92, "optB88-vdW": 0.93, "RPBE": 1.02, "range": "0.11 eV, 12% of their mean size (0.02 eV without RPBE)"}, "reaction_energy_eV": {"rev-vdW-DF2": 0.21, "r²SCAN+rVV10": 0.25, "optB88-vdW": 0.21, "RPBE": 0.03, "range": "0.22 eV, 126% of their mean size (0.04 eV without RPBE)", "signs": "too near zero to tell"}, "rates": {"about": "By transition-state theory, at kT/h over the highest in free energy of the top and the two sides, with no tunnelling, diffusion or count of equivalent paths. Where two fragments meet, a constant is per site, and is to be multiplied by both coverages. The adsorbate's atoms vibrate harmonically on a rigid slab, with imaginary modes and those under 50 cm⁻¹ raised to that, which understates the entropy of what is loosely bound.", "°C": [200, 300, 400], "forward": {"rev-vdW-DF2_zero_point_change_to_the_top_eV": -0.14, "rev-vdW-DF2_prefactor_over_the_top_at_300_°C_per_s": "9.1e+12", "log10_rate_constant_per_s": {"rev-vdW-DF2": [4.7, 6.2, 7.3], "r²SCAN+rVV10": [4.7, 6.2, 7.2], "optB88-vdW": [4.5, 6.0, 7.1], "RPBE": [3.5, 5.3, 6.5], "range": [1.2, 0.9, 0.8], "range_without_RPBE": [0.2, 0.2, 0.2]}}, "backward": {"rev-vdW-DF2_zero_point_change_to_the_top_eV": -0.01, "rev-vdW-DF2_prefactor_over_the_top_at_300_°C_per_s": "6.5e+12", "log10_rate_constant_per_s": {"rev-vdW-DF2": [5.5, 6.8, 7.7], "r²SCAN+rVV10": [5.8, 7.1, 8.0], "optB88-vdW": [5.2, 6.6, 7.6], "RPBE": [2.3, 4.2, 5.5], "range": [3.5, 2.9, 2.5], "range_without_RPBE": [0.6, 0.5, 0.4]}}}, "in_rev-vdW-DF2": {"apart": {"CH3NC(CH3)NCH*": "C to 1 Al and 2 Ni; N to 1 Al and 1 Ni; N to 1 Al", "CH3NC(CH3)NC*": "C to 2 Al and 2 Ni; N to 1 Al", "H*": "H to 1 Al and 2 Ni"}, "along_the_path": {"before": {"eV_against_the_top_on_the_structures_mesh": -0.93, "parting_C1–H2_Å": 1.11, "bonded": "C to 1 Al and 2 Ni; N to 1 Al and 1 Ni; N to 1 Al"}, "top": {"eV_against_the_top_on_the_structures_mesh": 0.0, "parting_C1–H2_Å": 1.64, "bonded": "C to 1 Al and 2 Ni; H to 1 Ni; N to 1 Al and 1 Ni; N to 1 Al"}, "after": {"eV_against_the_top_on_the_structures_mesh": -0.58, "parting_C1–H2_Å": 3.04, "bonded": "C to 2 Al and 2 Ni; H to 1 Al and 2 Ni; N to 1 Al and 1 Ni; N to 1 Al"}}, "at_the_top": {"bonds_to_the_slab_Å": {"C1–Ni(s)": [1.93, 2.13], "C1–Al(s)": [2.0], "H2–Ni(s)": [1.5], "N3–Al(s)": [2.0], "N3–Ni(s)": [2.03], "N9–Al(s)": [2.02]}, "own_bonds_Å": {"C1–N3": 1.39, "N3–C4": 1.39, "C4–C5": 1.49, "C4–N9": 1.31, "N9–C10": 1.46}, "bader_charge_e": -1.72, "bader_charges_e": {"C1": -0.45, "N3": -1.39, "C4": 0.99, "C5": 0.02, "N9": -1.34, "C10": 0.33}, "work_function_eV": {"clean": 4.89, "with_it": 3.54}, "d_band_centre_of_the_bonded_atoms_when_clean_eV": -1.53, "largest_move_of_a_slab_atom_Å": 0.27, "wavenumbers_cm-1": "764i 52 97 103 135 141 220 238 253 318 355 369 441 508 543 611 648 817 948 997 1066 1085 1126 1187 1294 1346 1384 1412 1416 1437 1445 1550 1839 2919 2932 2981 2986 3005 3048", "structure_Å": "C1 0.00 0.00 0.99; H2 1.21 1.01 1.43; N3 0.46 -1.26 1.34; C4 0.05 -2.10 2.37; C5 -0.40 -1.47 3.64; H6 -1.04 -2.14 4.22; H7 -0.94 -0.55 3.40; H8 0.47 -1.19 4.26; N9 0.14 -3.38 2.12; C10 -0.03 -4.37 3.18; H11 0.37 -5.33 2.82; H12 0.49 -4.08 4.10; H13 -1.10 -4.52 3.40; Al(s) -1.56 0.91 0.13; Ni(s) -0.78 -1.55 -0.24; Ni(s) 1.18 1.09 -0.07; Al(s) 1.93 -1.49 0.00; Al(s) 0.21 -3.89 0.17"}}, "run_times": ["a search for a fragment's poses with the learned potential PET-MAD (77 atoms): 795 s on 16 vCPUs (AMD EPYC).", "a search for a step's saddles with the learned potential PET-MAD (77 atoms): 1,093 s on 16 vCPUs (AMD EPYC).", "rev-vdW-DF2 search for a saddle and its ends in our DFT code, with the learned potential PET-MAD choosing the steps (77 atoms): 896 s on 16 vCPUs (AMD EPYC).", "rev-vdW-DF2 relaxation of a slab in our DFT code (64 atoms): 23 s on 16 vCPUs (AMD EPYC).", "rev-vdW-DF2 single point on a slab in our DFT code, with a search for lower electronic states, 3 runs (64 to 77 atoms): 12 to 257 s each on 16 vCPUs (AMD EPYC).", "r²SCAN+rVV10 single point on a slab in our DFT code, with a search for lower electronic states, 2 runs (64 to 77 atoms): 68 to 169 s each on 16 vCPUs (AMD EPYC).", "optB88-vdW single point on a slab in our DFT code, with a search for lower electronic states, 2 runs (64 to 77 atoms): 25 to 58 s each on 16 vCPUs (AMD EPYC).", "RPBE single point on a slab in our DFT code, with a search for lower electronic states, 2 runs (64 to 77 atoms): 17 to 42 s each on 16 vCPUs (AMD EPYC).", "searches for saddles and their ends with a learned potential, and not DFT (77 atoms): 18 s on one shared H100.", "rev-vdW-DF2 force constants of an adsorbate by finite differences in our DFT code, 3 runs (77 atoms): 367 to 530 s each on 16 vCPUs (AMD EPYC, Intel Xeon)."]}